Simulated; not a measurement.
{"formula": "CaNi2CuGa4", "space_group": "R-3m", "property": "plasma frequency and Fermi velocity", "method": {"name": "r²SCAN", "program": "The DFT code and BoltzTraP2 26.3.1", "known_error": "In our tests on 28 metals, its plasma frequencies missed the measured ones by 13% in the median and were mostly too high, most of all in the magnets Fe and FeSn, at 1.7 and 2.6 times the measured."}, "notes": ["BoltzTraP2 interpolated the bands from 515 irreducible k-points. The sums over the Fermi surface are at 300 K, without spin–orbit coupling. The plasma frequency is Drude's, unscreened. All electrons are taken to have one mean free path λ, which isn't calculated. Correlations that make electrons heavier are left out."], "values": {"plasma_frequency_eV": 5.76, "rms_fermi_velocity_1e5_m_per_s": 7.24, "resistivity_times_mean_free_path_1e-16_ohm_m2": 11.3, "lowest_plasma_frequency_eV": 3.14, "highest_plasma_frequency_eV": 6.69, "resistivity_times_mean_free_path_along_best_axis_1e-16_ohm_m2": 8.65, "resistivity_times_mean_free_path_along_worst_axis_1e-16_ohm_m2": 29.0}, "structure": {"cell": {"a": 4.065, "c": 26.82}, "sites": [["Ca", "3a", 0, 0, 0], ["Ni", "6c", 0, 0, 0.2266], ["Cu", "3b", 0, 0, 0.5], ["Ga", "6c", 0, 0, 0.1297], ["Ga", "6c", 0, 0, 0.4064]], "relaxed_in": "r²SCAN", "starting_structure": "a calculated one from the Alexandria database"}, "ground_state": {"method": "r²SCAN", "program": "dft", "energy_above_hull_meV_per_atom": 101, "magnetic_order": "none"}, "notes_on_the_results": {"notes": ["The plasma frequency is 6.69 eV in the ab plane and 3.14 along c, with a root mean square of 5.76. On their own k-mesh, these sums have 0.39 states per eV and atom at the Fermi level.", "The resistivity times λ is 8.65 × 10⁻¹⁶ Ω m² in the ab plane and 29.0 along c, with a harmonic mean of 11.3."]}, "run_times": {"this_property": ["r²SCAN single point with band energies (8 atoms, 432 k-points, bands at 80 k-points): 24 s on 4 vCPUs (Intel Xeon).", "r²SCAN single point with band energies, 4 runs (8 atoms, 432 k-points): from 10 s (bands at 198 k-points) to 18 s (bands at 320 k-points) on 16 vCPUs (AMD EPYC), summing to 51 s.", "BoltzTraP2, band interpolation and Boltzmann transport, 3 runs (8 atoms, 6 bands): from 6 s (80 irreducible k-points) to 8 s (515 irreducible k-points) on 4 vCPUs (AMD EPYC), summing to 22 s.", "Together these used 17 vCPU-minutes."]}}